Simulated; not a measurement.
{"formula": "CoRuIr", "space_group": "Imm2", "property": "optical response and colour of a metal", "method": {"name": "r²SCAN", "program": "dft", "known_error": "In our tests on 21 metals, its reflectance near 633 nm missed the measured one by 4 percentage points in the median, but by 19 to 28 in copper, TiN and AuAl₂, and in an earlier test by 38 in VN."}, "notes": ["The spectrum is that of independent particles, without local fields or spin–orbit coupling. The free electrons' damping isn't calculated, but taken as 0.1 eV. The transitions between bands are smeared by 0.1 eV, and their lifetimes, which would smooth peaks and dips, are left out.", "A reflectance is a flat surface's at normal incidence, and the colour is that of its mirror reflection in daylight. They and ε are means over polarisations. The film is free-standing and has that mean ε, and the sunlight is AM1.5G. The sphere is far smaller than the wavelength, and a value for a range is a mean over photon energy.", "These are the figures of the magnetic order that is given, and can change much with that order. The plasma energy and colour can be far off if the moments are false.", "The lowest plasmon is taken as the first energy at which ε₁ rises through zero with an ε₂ under 2, or under 5 if that zero is sharp.", "The remaining notes are on the crystal's structure and ground state.", "r²SCAN puts the magnetic metals Cr, Fe and Co too low in energy beside many of their compounds, so one that has been made can seem unstable, most of all where that element is among its competing phases.", "r²SCAN can give a metal moments that are too large, or that the real one lacks, and can choose the wrong order."], "structure": {"cell": {"a": 2.668, "b": 3.68, "c": 7.862}, "sites": [["Co", "2a", 0, 0, 0], ["Ru", "2a", 0, 0, 0.3361], ["Ir", "2a", 0, 0, 0.6659]], "relaxed_in": "r²SCAN", "starting_structure": "a calculated one from the Alexandria database"}, "values": {"unscreened_plasma_energy_of_free_electrons_eV": 6.9, "least_unscreened_plasma_energy_over_polarisations_eV": 6.55, "polarisation_of_plasmon_and_onset": "along a", "lowest_plasmon_eV": null, "interband_onset_eV": null, "reflectance_percent": {"450 nm": 73, "550 nm": 73, "633 nm": 72, "650 nm": 72}, "permittivity_at_633_nm": {"ε1": -17, "ε2": 47}, "interband_ε2": {"0.5 eV": 102, "0.75 eV": 88, "1 eV": 70, "1.25 eV": 59, "1.5 eV": 53, "2 eV": 45, "3 eV": 21, "5 eV": 6.8}, "plasmonic_quality_−ε1/ε2_at_633_nm": 0.35, "colour_CIELAB": {"L*": 88, "a*": 0, "b*": 0, "C*": 0}, "sunlight_absorbed_by_an_opaque_piece_percent": 26, "daylight_through_a_10_nm_film_percent": 8, "width_of_hyperbolic_range_eV": 0.0, "absorption_of_a_small_sphere_in_water_um2_per_um3": {"400 to 700 nm": 6.9, "700 to 1350 nm": 2.3}, "mean_interband_ε2_from_800_to_2500_nm": 73}, "ground_state": {"method": "r²SCAN", "program": "dft", "energy_above_hull_meV_per_atom": 114, "magnetic_order": "ferromagnetic"}, "notes_on_the_results": {"notes": ["The free electrons' plasma energy is 6.90 eV (7.4 along a, 6.7 along b and 6.6 along c). The plasmon is given for light polarised along a, where the crystal conducts best. That polarisation's ε₁ first rises through zero at 10.58 eV, but with an ε₂ of 2.6 that is too damped to count as a plasmon. With such a loss a zero counts only if its width is under a fifth of its energy, and this one's width is 3.85 eV. That polarisation has no plasmon up to 24 eV.", "For light polarised along a, the ε₂ of the transitions between bands is already over 1 at 0.3 eV, the lowest energy that is looked at, so no onset is given.", "At 633 nm, depending on the polarisation, it reflects 74% along a, 72% along b and 71% along c, a contrast of 2 points by the unrounded values.", "The absorption of a small sphere of it in water has no strong, clear peak between 0.5 and 5 eV, but rises to 53 μm² per μm³ by 5 eV. The sphere's plasmon needs ε₁ near −3.5 and a small ε₂."]}, "run_times": {"this_property": ["r²SCAN single point with independent-particle optics (3 atoms, 6,400 k-points, 3,200-point k-mesh for the optics, 56 bands, k·p interpolation between the k-points, spin-polarised): 1.7 min on 16 vCPUs (Intel Xeon)."]}}